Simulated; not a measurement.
{"step": "CH2* + O* → CH* + OH*", "face": "Rh(100)", "about": "Part of a network of reactions for the thermal atomic layer deposition of Rh on itself. The slab was cut from the crystal at rev-vdW-DF2's lattice (a = 3.811 Å), and is 7.6 Å thick, with its lowest 60% of atoms held. In rev-vdW-DF2 its surface energy is 14% above that of the lowest face that was tried, (111). In rev-vdW-DF2's tests of this slab with Cl, CO and an adatom, a finer k-mesh than the energies' moved an energy of adsorption by up to 0.01 eV (0.6%), a wider cell (where the site was the same) by 0.007 eV (0.4%), and more held layers by 0.02 eV (1.1%), where the percentages are of those energies' mean size.", "method": "Plane-wave PAW DFT in our DFT code. rev-vdW-DF2 made the structures and vibrations, from starts that learned potentials proposed, and r²SCAN+rVV10, optB88-vdW and RPBE are single points on those structures. optB88-vdW is close kin to rev-vdW-DF2, so their agreement shows little, and RPBE has no dispersion, so it binds large fragments too weakly. A star marks what is adsorbed. Each fragment is alone in its cell on a clean face, where a film that grows is crowded and rough. Energies are electronic, with no zero-point energy unless they say so. The slab is Rh80, with its lowest 48 atoms held, in a cell of 1.16 nm² by 22.5 Å, with a dipole correction. Its k-mesh is 2×2 shifted for structures and 3×3 for energies, which are extrapolated from a Gaussian smearing of 0.2 eV. Each energy had a search for lower electronic states. rev-vdW-DF2's also tested for a magnet, and the other methods have spin only where it found one. Wavenumbers are with the slab held still, so by the reduced mass the stretch of a bond to one of its atoms is too low, by up to about half where that atom is much the lighter. Reactants and products are each at their lowest found, and apart, from runs that aren't among those timed here. Atoms count as bonded within 1.22 times the sum of their covalent radii plus 0.1 Å, and hollows of different stacking aren't told apart.", "search": "The learned potential PET-MAD began 18 scans and 40 guesses with the bonds half made, and refined the lowest, which it also tried at 24 other places. Another learned potential climbed from 32 copies of the lowest tops. DFT tried 1 of the lowest paths, and a lower one may exist. Moves between sites and conformers are taken to be faster than the step. One calculator jumped between all these structures, which is the likely cause of any warning on its trajectory's energy.", "known_errors": ["Against 15 barriers of small molecules on Ru, Rh, Ir and NiAl, derived from measurements (three are those of functionals that match molecular beams, one of them RPBE), the mean absolute error was 0.41 eV (46% of the mean size) in rev-vdW-DF2, 0.50 (55%) in r²SCAN+rVV10, 0.35 (39%) in optB88-vdW and 0.16 (18%) in RPBE. On average rev-vdW-DF2 put the 7 from the gas 0.56 eV (77%) too low, the 5 splittings on the surface 0.29 eV (31%) too low and the 3 recombinations 0.28 eV (22%) too high. In rev-vdW-DF2, 29 differences between them of over 0.2 eV (0.87 on average) were 58% off, and 86% had the right sign. So rev-vdW-DF2 missed our pass mark (0.2 eV and 25%, with differences under 50% off and 85% right in sign). RPBE met it. Trends between faces are barely tested. No measured case had a halogen, a precursor or a large ligand, or was on Mo or a silicide.", "A random 162 steps were searched again on PET-MAD alone, about three times as hard and from another seed. In rev-vdW-DF2 its top was over 0.1 eV lower (about 14% of a typical barrier) in 24, and that much higher in 11. Only 10 of the lower ones were converged saddles that lead to the products, and those were at most 0.5 eV lower.", "As a test of the program alone, VASP made r²SCAN+rVV10 single points on the same structures for 1099 steps of smaller fragments without spin. Its barriers differed from our DFT code's by a mean 0.004 eV (0.6% of their mean size), and by at most 0.03."], "outcome": "The top is a saddle that was converged on DFT's forces, with a negative curvature along its mode. DFT relaxations from its two sides gave the structures before and after it. Those could stop at 0.05 eV/Å, so either may be a shelf and no true minimum.", "top_above_the_reactants_eV": {"rev-vdW-DF2": 0.83, "r²SCAN+rVV10": 1.0, "optB88-vdW": 0.76, "RPBE": 0.73, "range": "0.27 eV, 33% of their mean size (0.24 eV without RPBE)"}, "reaction_energy_eV": {"rev-vdW-DF2": -0.8, "r²SCAN+rVV10": -0.79, "optB88-vdW": -0.82, "RPBE": -0.91, "range": "0.12 eV, 14% of their mean size (0.03 eV without RPBE)", "signs": "agree"}, "rates": {"about": "By transition-state theory, at kT/h over the highest in free energy of the top and the two sides, with no tunnelling, diffusion or count of equivalent paths. Where two fragments meet, a constant is per site, and is to be multiplied by both coverages. The adsorbate's atoms vibrate harmonically on a rigid slab, with imaginary modes and those under 50 cm⁻¹ raised to that, which understates the entropy of what is loosely bound.", "°C": [200, 300, 400], "forward": {"rev-vdW-DF2_zero_point_change_to_the_top_eV": -0.03, "rev-vdW-DF2_prefactor_over_the_top_at_300_°C_per_s": "2.2e+12", "log10_rate_constant_per_s": {"rev-vdW-DF2": [3.9, 5.3, 6.4], "r²SCAN+rVV10": [2.1, 3.9, 5.2], "optB88-vdW": [4.7, 6.0, 6.9], "RPBE": [4.9, 6.2, 7.1], "range": [2.8, 2.3, 1.9], "range_without_RPBE": [2.6, 2.1, 1.7]}}, "backward": {"rev-vdW-DF2_zero_point_change_to_the_top_eV": -0.14, "rev-vdW-DF2_prefactor_over_the_top_at_300_°C_per_s": "3.1e+12", "log10_rate_constant_per_s": {"rev-vdW-DF2": [-3.4, -0.6, 1.3], "r²SCAN+rVV10": [-5.0, -2.0, 0.2], "optB88-vdW": [-2.9, -0.2, 1.7], "RPBE": [-3.6, -0.8, 1.2], "range": [2.1, 1.8, 1.5], "range_without_RPBE": [2.1, 1.8, 1.5]}}}, "in_rev-vdW-DF2": {"apart": {"CH2*": "C to 4 Rh; H to 2 Rh", "O*": "O to 4 Rh", "CH*": "C to 4 Rh", "OH*": "O to 2 Rh"}, "along_the_path": {"before": {"eV_against_the_top_on_the_structures_mesh": -0.58, "parting_C1–H2_Å": 1.1, "forming_H2–O4_Å": 2.37, "bonded": "C to 2 Rh; O to 2 Rh"}, "top": {"eV_against_the_top_on_the_structures_mesh": 0.0, "parting_C1–H2_Å": 1.31, "forming_H2–O4_Å": 1.31, "bonded": "C to 2 Rh; O to 2 Rh"}, "after": {"eV_against_the_top_on_the_structures_mesh": -1.6, "parting_C1–H2_Å": 3.41, "forming_H2–O4_Å": 0.98, "bonded": "C to 4 Rh; O to 2 Rh"}}, "at_the_top": {"bonds_to_the_slab_Å": {"C1–Rh(s)": [1.96, 1.96], "O4–Rh(s)": [1.97, 1.97]}, "own_bonds_Å": {"C1–H2": 1.31, "C1–H3": 1.1}, "bader_charge_e": -0.79, "bader_charges_e": {"C1": -0.43, "H2": 0.35, "H3": 0.07, "O4": -0.79}, "work_function_eV": {"clean": 5.37, "with_it": 5.35}, "d_band_centre_of_the_bonded_atoms_when_clean_eV": -1.69, "largest_move_of_a_slab_atom_Å": 0.12, "wavenumbers_cm-1": "1386i 206 375 428 464 501 589 660 747 892 1192 2958", "structure_Å": "C1 0.00 0.00 1.48; H2 0.00 -1.30 1.68; H3 0.00 0.60 2.40; O4 0.00 -2.60 1.47; Rh(s) -1.38 -0.02 0.09; Rh(s) 1.38 -0.02 0.09; Rh(s) -1.40 -2.77 0.10; Rh(s) 1.40 -2.77 0.10"}}, "run_times": ["a search for a fragment's poses with the learned potential PET-MAD (83 atoms): 135 s on 16 vCPUs (AMD EPYC).", "a search for a step's saddles with the learned potential PET-MAD (84 atoms): 2,891 s on 16 vCPUs (Intel Xeon).", "rev-vdW-DF2 search for a saddle and its ends in our DFT code, with the learned potential PET-MAD choosing the steps (84 atoms): 535 s on 16 vCPUs (AMD EPYC).", "rev-vdW-DF2 relaxation of a slab in our DFT code (80 atoms): 67 s on 16 vCPUs (Intel Xeon).", "rev-vdW-DF2 single point on a slab in our DFT code, with a search for lower electronic states, 3 runs (80 to 84 atoms): 26 to 531 s each on 16 vCPUs (AMD EPYC).", "r²SCAN+rVV10 single point on a slab in our DFT code, with a search for lower electronic states, 2 runs (80 to 84 atoms): 309 to 434 s each on 16 vCPUs (Intel Xeon).", "optB88-vdW single point on a slab in our DFT code, with a search for lower electronic states, 2 runs (80 to 84 atoms): 52 to 98 s each on 16 vCPUs (AMD EPYC, Intel Xeon).", "RPBE single point on a slab in our DFT code, with a search for lower electronic states, 2 runs (80 to 84 atoms): 41 to 87 s each on 16 vCPUs (Intel Xeon).", "searches for saddles and their ends with a learned potential, and not DFT (84 atoms): 18 s on one shared H100.", "rev-vdW-DF2 force constants of an adsorbate by finite differences in our DFT code (84 atoms): 923 s on 16 vCPUs (Intel Xeon)."]}